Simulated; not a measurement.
{"material": "amorphous SnO₂", "defect": "Br in place of O", "method": "These results are calculated by density functional theory, in the hybrid HSE06 unless a key names another functional. The film is modelled by 6 periodic cells, with no surface, which were chosen from 8 for a low energy and a wide gap. First the learned potential PET-MAD-S 1.6 quenched them from the melt at about 60 K/ps, with springs to keep hot anions from pairing. r²SCAN then aged each by keeping whichever of over 100 local disturbances lowered it, and r²SCAN+rVV10 relaxed it to zero stress. Plain r²SCAN then relaxed its atoms once more. Each site is a random O atom of a cell. The film only relaxes about the defect, and isn't melted or annealed with it, so an impurity that was there during growth may be bonded otherwise. Our plane-wave PAW DFT code relaxed each charge at fixed volume and spin, first in r²SCAN (500 eV) from distorted starts and from the neighbouring charges' structures, and then in HSE06 (450 eV) from the best of those, at the k-point (¼, ¼, ¼), with Γ too for the band edges. Spin–orbit coupling and zero-point motion are left out. Charged cells have Kumagai and Oba's correction, and vertical levels that of Gake et al., both in our own code, with the film's dielectric constants from perturbation theory in r²SCAN, at Γ in one to three of its cells.", "known_error": "In our tests, mostly on vacancies, H and main-group guests in oxides and nitrides, a site's thermodynamic level in HSE06 moved by 0.05 eV in VASP at the same structures (root mean square), by 0.2 in a cell four times as large, and by 0.2 with 60% more starts, which moved a mean of six sites by 0.1. Most hardly moved, and a few by 1 eV or more. Those starts moved HSE06's vertical levels by 0.4 eV, and formation energies in both HSE06 and r²SCAN by 0.2, apart from two sites in Si₃N₄. Where we compared them, HSE06's gaps of such cells lay from about 1.5 eV under measured ones (SiO₂ and AlN) to about 1 over (Nb₂O₅), so whether a level near an edge is in a real film's gap isn't settled.", "check_against_measurements": "In HSE06, eleven vertical levels in amorphous oxides were 0.9 eV from measured absorption, photoemission and detrapping energies (root mean square), which misses our bar of 0.6, though an absorption also has the attraction that these leave out. The error in a change was 1.2 eV, against 2.1 for predicting none. HSE06's thermodynamic levels in two silicate glasses failed against redox potentials in melts: under 80% of pairs were in order, and changes were worse than predicting none. A melt compensates each charge and these cells don't, and the errors follow the defect's charge, by about 1 eV for each unit.", "definitions": "A level is the Fermi level at which two relaxed charges are equal in energy, whatever barrier lies between them. A vertical level keeps the atoms of its first charge, and has no attraction between electron and hole. Each method's edges are its own highest filled and lowest empty levels of the same cell with nothing added. They can be tail states, and they and the film's own traps can lie on the miscoordinated atoms that a fast quench leaves. U is the level at which a charge gains an electron less that at which it loses one. It is given only at sites where every carrier is on or beside the defect, so its mean needn't be the difference of the mean levels. A carrier counts as spread if under about half of it lies in a sphere of 15 atoms' volume. So small a cell can't hold a shallow, hydrogen-like state. A state with no unpaired electron is spin-restricted. Each method has its own state of each charge, which is the lowest that it found, except that one with a spread carrier has to be 0.7 eV lower to count, and one with a carrier trapped elsewhere 0.5 eV. Charges that weren't tried can be lower, as the film itself can trap further carriers. A bond is any contact within 0.45 Å of the covalent radii's sum that no third atom bridges at over 80°. Formation energies have the Fermi level at the method's own valence edge, and exchange atoms with solid Br₂ and O₂ molecules. They leave out what the glass itself gained, where undoing the defect shows a gain. An atom's spin or share is that in its Voronoi cell.", "charges_tried": ["+1", "0", "−1"], "site": "2 of 6", "place_angstrom": [4.95, 7.93, 4.09], "bonds_of_the_O_that_was_there_in_r2scan": "Sn at 2.08, Sn at 2.19, Sn at 2.24, Sn at 2.32 Å", "the_host_cells_atoms_by_number_of_bonds_in_r2scan": {"O": {"2": 4, "3": 56, "4": 10}, "Sn": {"5": 3, "6": 23, "7": 9}}, "structure_before_relaxing_made_from_the_r2scan_host": {"lattice_angstrom": [[10.684, 0.079, 0.091], [0.08, 10.885, -0.534], [0.09, -0.547, 10.943]], "positions_angstrom": {"O1": [8.54, 5.95, 9.54], "O2": [9.64, 9.65, 10.54], "O3": [2.0, 9.59, 6.61], "O4": [3.53, 5.63, 8.74], "O5": [5.87, 1.41, 10.62], "O6": [6.85, 0.11, 1.26], "O7": [3.87, 0.98, 1.04], "O8": [8.91, 6.04, 1.43], "O9": [4.25, 3.49, 10.02], "O10": [1.84, 1.67, 6.07], "O11": [7.99, 8.51, 0.15], "O12": [8.83, 10.23, 6.67], "O13": [2.06, 0.23, 3.37], "O14": [10.3, 2.63, 3.07], "O15": [9.16, 7.64, 7.23], "O16": [1.13, 5.46, -0.35], "O17": [10.37, 3.08, 8.44], "O18": [6.33, 6.54, 7.89], "O19": [7.32, 1.77, 6.34], "O20": [7.61, 7.57, 5.33], "O21": [5.47, 6.43, 10.62], "O22": [8.42, 0.75, 9.79], "O23": [5.09, 8.65, 7.17], "O24": [8.56, 5.65, 3.9], "O25": [0.25, 7.4, 5.25], "O26": [2.28, 2.73, 3.47], "O27": [2.45, 8.67, 4.12], "O28": [8.01, 2.98, 4.08], "O29": [2.71, 10.86, 9.08], "O30": [10.23, 0.19, 2.75], "O31": [5.16, 9.18, 9.87], "O32": [7.83, -0.03, 3.62], "O33": [2.99, 7.88, 9.74], "O34": [8.17, 4.74, 6.55], "O35": [3.17, 7.04, 6.53], "O36": [9.96, 8.47, 2.33], "O37": [4.56, 3.54, 1.83], "O38": [2.04, 3.08, 0.85], "O39": [3.33, 5.92, 1.43], "O40": [6.21, 5.95, 1.94], "O41": [7.56, 8.81, 8.74], "O42": [4.84, 2.38, 5.44], "O43": [2.49, 4.12, 6.51], "O44": [5.7, 3.92, 7.39], "O45": [1.6, 10.46, 0.39], "O46": [0.34, 8.66, 8.39], "O47": [0.48, 5.07, 2.32], "O48": [5.03, 0.73, 3.43], "O49": [10.56, 10.27, 4.71], "O50": [9.55, 3.29, 11.33], "O51": [2.69, 5.81, 3.93], "O52": [1.7, 7.96, 1.78], "O53": [6.39, -0.06, 8.2], "O54": [0.21, 0.35, 8.24], "O55": [5.79, 5.1, 4.61], "O56": [9.85, 1.99, 6.09], "O57": [2.15, 2.53, 8.98], "O58": [0.2, 1.68, 0.08], "O59": [10.86, 7.25, 10.48], "O60": [7.4, 2.97, 1.64], "O61": [6.3, 10.06, 5.16], "O62": [7.15, 8.34, 2.58], "O63": [0.75, 5.83, 7.62], "O64": [4.14, 1.62, 8.04], "O65": [10.81, 4.8, 5.43], "O66": [3.81, -0.05, 5.98], "O67": [7.86, 2.95, 8.66], "O68": [4.33, 9.07, 1.82], "O69": [6.73, 4.84, -0.43], "Sn70": [3.39, 7.47, 2.79], "Sn71": [6.72, -0.47, 10.16], "Sn72": [9.26, 6.26, 5.73], "Sn73": [3.28, 1.38, 4.55], "Sn74": [2.43, 4.4, 2.45], "Sn75": [11.27, 3.11, 10.31], "Sn76": [6.7, 6.65, 3.78], "Sn77": [5.98, 9.79, 3.19], "Sn78": [-0.05, 9.17, 6.4], "Sn79": [3.5, 9.87, 0.16], "Sn80": [9.11, 4.2, 2.53], "Sn81": [7.84, 2.51, 10.61], "Sn82": [1.68, 6.39, 9.24], "Sn83": [3.55, 2.18, -0.57], "Sn84": [7.34, 6.72, 0.41], "Sn85": [6.68, 3.61, 5.5], "Sn86": [8.7, 9.86, 1.45], "Sn87": [0.61, 3.25, 6.6], "Sn88": [1.08, 1.45, 1.98], "Sn89": [4.81, 7.34, 8.83], "Sn90": [10.78, 6.82, 1.3], "Sn91": [2.24, 0.61, 7.71], "Sn92": [4.94, 5.12, 0.56], "Sn93": [7.27, 4.88, 8.37], "Sn94": [0.85, 9.46, 3.05], "Sn95": [3.68, 8.76, 5.74], "Sn96": [0.62, 10.27, 9.58], "Sn97": [3.81, 3.76, 8.0], "Sn98": [8.89, 1.33, 7.81], "Sn99": [5.7, 1.81, 1.82], "Sn100": [1.74, 5.98, 5.78], "Sn101": [5.56, 0.88, 6.69], "Sn102": [9.27, 7.87, 9.33], "Sn103": [7.16, 8.94, 6.75], "Sn104": [9.19, 1.29, 4.32], "Br105": [4.95, 7.93, 4.09]}}, "gap_in_hse06_ev": 2.18, "gap_in_r2scan_ev": 1.09, "levels": [{"charges": "+1/0", "above_valence_edge_in_hse06_ev": null, "below_conduction_edge_in_hse06_ev": null, "notes_on_hse06": ["Here there is no value, as a carrier is spread over the cell at charge 0."]}, {"charges": "0/−1", "above_valence_edge_in_hse06_ev": null, "below_conduction_edge_in_hse06_ev": null, "notes_on_hse06": ["Here there is no value, as a carrier is spread over the cell at charge 0 and −1."]}], "states_in_hse06": [{"charge": "+1", "unpaired_electrons": 0, "lowest_of_the_charges_tried_at_fermi_levels": "throughout the gap", "formation_energy_in_r2scan_ev": 2.72, "correction_included_in_hse06_ev": 0.27, "bonds_of_the_added_Br": "Sn at 2.56, Sn at 2.63, Sn at 2.65 Å", "unpaired_electrons_tried_in_either_method": [0], "starts": {"HSE06": 1, "r²SCAN": 7}, "largest_force_ev_per_angstrom": 0.016, "relaxed_positions_of_atoms_that_moved_over_0.15_angstrom": {"O3": [1.88, 9.9, 6.62], "O7": [3.96, 0.86, 1.15], "O8": [8.77, 6.08, 1.48], "O14": [10.52, 2.6, 3.11], "O17": [10.16, 3.13, 8.57], "O20": [7.71, 7.48, 5.25], "O24": [8.87, 5.56, 3.88], "O26": [2.5, 2.68, 3.28], "O28": [8.21, 2.83, 4.08], "O29": [2.71, 11.2, 9.13], "O32": [7.99, -0.04, 3.62], "O35": [2.71, 7.33, 6.82], "O37": [4.61, 3.37, 1.5], "O40": [6.15, 6.02, 1.82], "O43": [2.59, 4.24, 6.37], "O44": [5.69, 4.04, 7.23], "O47": [0.37, 5.04, 2.21], "O51": [2.4, 5.83, 3.89], "O54": [0.19, 0.49, 8.35], "O55": [6.22, 4.81, 4.18], "O56": [9.92, 2.05, 6.21], "O57": [1.95, 2.85, 8.59], "O63": [0.73, 5.62, 7.7], "O67": [7.69, 2.92, 8.62], "O68": [4.32, 8.94, 1.94], "Sn74": [2.24, 4.41, 2.45], "Sn76": [7.14, 6.48, 3.52], "Sn77": [6.26, 9.93, 3.25], "Sn79": [3.57, 9.78, 0.27], "Sn80": [9.17, 4.03, 2.54], "Sn83": [3.7, 2.24, -0.29], "Sn85": [6.8, 3.49, 5.46], "Sn87": [0.65, 3.41, 6.86], "Sn91": [2.19, 0.88, 7.77], "Sn95": [3.45, 8.92, 5.93], "Sn104": [9.44, 1.23, 4.41], "Br105": [4.86, 7.04, 4.74]}}, {"charge": "0", "unpaired_electrons": 1, "carriers": "some spread over the cell", "bonds_of_the_added_Br": "Sn at 2.57, Sn at 2.63, Sn at 2.65 Å", "atoms_with_most_spin": [{"atom": "Sn77", "spin": 0.05, "from_the_added_atom_angstrom": 3.5, "bonds": "O at 1.93, O at 1.97, O at 2.00, O at 2.05 Å"}], "unpaired_electrons_tried_in_either_method": [1], "starts": {"HSE06": 3, "r²SCAN": 9}, "largest_force_ev_per_angstrom": 0.021, "relaxed_positions_of_atoms_that_moved_over_0.15_angstrom": {"O3": [1.86, 9.88, 6.6], "O7": [3.96, 0.86, 1.14], "O8": [8.77, 6.07, 1.48], "O14": [10.5, 2.59, 3.11], "O17": [10.16, 3.12, 8.57], "O20": [7.71, 7.46, 5.26], "O24": [8.87, 5.55, 3.89], "O26": [2.49, 2.67, 3.28], "O28": [8.19, 2.82, 4.08], "O29": [2.7, 11.18, 9.11], "O32": [7.98, -0.06, 3.63], "O35": [2.69, 7.32, 6.82], "O37": [4.59, 3.39, 1.51], "O43": [2.6, 4.24, 6.36], "O44": [5.69, 4.04, 7.24], "O47": [0.38, 5.03, 2.2], "O51": [2.4, 5.82, 3.88], "O54": [0.18, 0.48, 8.35], "O55": [6.22, 4.8, 4.18], "O57": [1.95, 2.84, 8.58], "O63": [0.73, 5.6, 7.69], "O67": [7.69, 2.92, 8.62], "O68": [4.33, 8.94, 1.95], "Sn74": [2.25, 4.4, 2.43], "Sn76": [7.14, 6.47, 3.52], "Sn77": [6.23, 9.91, 3.25], "Sn79": [3.56, 9.78, 0.27], "Sn80": [9.17, 4.02, 2.53], "Sn83": [3.7, 2.23, -0.31], "Sn85": [6.79, 3.48, 5.46], "Sn87": [0.65, 3.4, 6.85], "Sn91": [2.2, 0.86, 7.75], "Sn95": [3.44, 8.91, 5.93], "Sn104": [9.42, 1.22, 4.42], "Br105": [4.86, 7.02, 4.76]}}, {"charge": "−1", "unpaired_electrons": 0, "carriers": "some spread over the cell", "bonds_of_the_added_Br": "Sn at 2.59, Sn at 2.63, Sn at 2.66 Å", "other_minima": [{"uncorrected_energy_over_this_in_hse06_ev": 0.65, "unpaired_electrons": 2}], "unpaired_electrons_tried_in_either_method": [0, 2], "starts": {"HSE06": 2, "r²SCAN": 16}, "largest_force_ev_per_angstrom": 0.026, "relaxed_positions_of_atoms_that_moved_over_0.15_angstrom": {"O3": [1.8, 9.85, 6.55], "O10": [1.85, 1.82, 6.01], "O14": [10.47, 2.57, 3.1], "O17": [10.18, 3.13, 8.57], "O20": [7.72, 7.47, 5.28], "O23": [4.94, 8.66, 7.24], "O24": [8.89, 5.57, 3.88], "O26": [2.44, 2.65, 3.26], "O28": [8.18, 2.83, 4.09], "O29": [2.66, 11.08, 9.03], "O35": [2.64, 7.3, 6.82], "O37": [4.55, 3.51, 1.66], "O38": [2.1, 3.07, 0.68], "O43": [2.61, 4.24, 6.36], "O44": [5.69, 4.05, 7.25], "O47": [0.45, 5.0, 2.16], "O51": [2.45, 5.79, 3.84], "O54": [0.16, 0.48, 8.33], "O55": [6.23, 4.82, 4.22], "O57": [1.97, 2.82, 8.57], "O63": [0.72, 5.58, 7.66], "O67": [7.7, 2.93, 8.63], "O68": [4.34, 8.96, 1.96], "Sn76": [7.14, 6.48, 3.54], "Sn77": [6.2, 9.92, 3.24], "Sn80": [9.19, 4.03, 2.52], "Sn83": [3.69, 2.17, -0.51], "Sn85": [6.79, 3.47, 5.47], "Sn87": [0.65, 3.41, 6.85], "Sn91": [2.16, 0.83, 7.7], "Sn95": [3.42, 8.89, 5.95], "Sn104": [9.41, 1.23, 4.41], "Br105": [4.85, 7.02, 4.78]}}]}